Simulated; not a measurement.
{"formula": "Ga2SnGeS6", "space_group": "Fdd2", "property": "relaxed structure and ground state", "method": {"name": "r²SCAN+rVV10", "program": "dft", "spin_orbit_shift_from": {"band gap": "r²SCAN+rVV10+SOC", "formation energy": "r²SCAN+rVV10+SOC"}, "in_general": "The crystal is relaxed with density functional theory in a plane-wave PAW code, using r²SCAN+rVV10, with spin. That is r²SCAN, a meta-GGA functional, with the nonlocal rVV10 term for dispersion forces. DFT starts from a learned potential's guess (PET-MAD or PET-OMat) where that lies near the starting structure, and from the starting structure too where the guess goes far. A few collinear magnetic orders are tried wherever a moment survives, and the relaxation keeps the starting symmetry unless such an order lowers it. All this is at 0 K, for perfectly ordered crystals, without zero-point energy, spin–orbit coupling or a Hubbard U."}, "values": {"volume_Å3_per_atom": 23.61, "density_g_per_cm3": 3.68, "formation_energy_eV_per_atom": -0.593, "cohesive_energy_eV_per_atom": 3.8, "band_gap_eV": 1.51, "least_direct_gap_eV": 1.51, "formation_energy_with_spin_orbit_eV_per_atom": -0.59, "band_gap_with_spin_orbit_eV": 1.51, "magnetic_order": "none"}, "structure": {"cell": {"a": 7.167, "b": 45.27, "c": 11.646}, "sites": [["Ga", "16b", 0.0075, 0.1844, 0], ["Ga", "16b", 0.0268, 0.1336, 0.2306], ["Sn", "16b", 0.04, 0.3256, 0.0976], ["Ge", "8a", 0, 0, 0.3129], ["Ge", "8a", 0, 0, 0.8022], ["S", "16b", -0.0021, 0.0397, 0.2031], ["S", "16b", 0.0135, 0.3695, 0.924], ["S", "16b", -0.0049, 0.1441, 0.8933], ["S", "16b", 0.0074, 0.2544, 0.1773], ["S", "16b", 0.0172, 0.0392, 0.6861], ["S", "16b", 0.0923, 0.1809, 0.1857]], "relaxed_in": "r²SCAN+rVV10", "starting_structure": "a calculated one from the Materials Project", "before_relaxation": {"space_group": "Fdd2", "cell": {"a": 7.259, "b": 45.747, "c": 12.06}, "sites": [["Ga", "16b", 0.0099, 0.183, 0], ["Ga", "16b", 0.0344, 0.1339, 0.2278], ["Sn", "16b", 0.0325, 0.3236, 0.0823], ["Ge", "8a", 0, 0, 0.3041], ["Ge", "8a", 0, 0, 0.7956], ["S", "16b", 0.0023, 0.0402, 0.2004], ["S", "16b", 0.0024, 0.3684, 0.9187], ["S", "16b", 0.0046, 0.1435, 0.8942], ["S", "16b", 0.0065, 0.2548, 0.1655], ["S", "16b", 0.0135, 0.0392, 0.6837], ["S", "16b", 0.0911, 0.1813, 0.1804]]}}, "notes_on_the_results": {"notes": ["Relaxed Ga₂SnGeS₆: space group Fdd2, 40 atoms in the primitive cell, 23.61 Å³ per atom, 3.68 g/cm³", "Neighbours: Ga1 and Ga2 have 4 S at 2.21 to 2.33 Å [GaS₄ tetrahedron, angles 97 to 120°]. Sn has 6 S at 2.84 to 3.36 Å [1 more S at 3.50 Å]. Ge1 and Ge2 have 4 S at 2.20 to 2.28 Å [GeS₄ tetrahedron, angles 100 to 120°]. S1 and S5 have 1 Ge at 2.20 to 2.24 Å, 1 Ga at 2.27 to 2.33 Å (Ge–S–Ga 100 to 106°) and 1 Sn at 2.86 to 3.12 Å. S2 has 2 Ga at 2.27 and 2.28 Å (101° apart) and 2 Sn at 2.84 and 3.30 Å. S3 has 2 Ga at 2.21 and 2.25 Å (104° apart). S4 has 2 Ge at 2.28 Å (104° apart) and 1 Sn at 3.36 Å. S6 has 2 Ga at 2.25 Å (104° apart) and 1 Sn at 2.84 Å. The shortest Ga–Sn distance is 3.47 Å, Ga–Ge 3.49 Å, Ga–Ga 3.50 Å, Ge–Ge 3.59 Å and Sn–Ge 3.78 Å.", "DFT ends in this structure both from the starting structure and from a learned potential's guess.", "Formation energy: −0.593 eV per atom, from α-Ga (space group Cmce), grey Sn (space group Fd-3m), Ge (space group Fd-3m) and orthorhombic S₈ (space group Fddd).", "Magnetism: no moments survive from a start with parallel spins.", "Band gap (r²SCAN+rVV10): 1.51 eV, direct, at Γ.", "Band gap in r²SCAN+rVV10, with spin–orbit coupling: 1.51 eV, against 1.51 eV without it. With it the gap is direct, or nearly so.", "In r²SCAN+rVV10 the coupling raises the formation energy by 0.003 eV per atom, to −0.590."]}, "run_times": {"this_calculation": ["The learned potential PET-MAD, first guess at the structure, which DFT may not use (40 atoms): 12 s on 4 vCPUs (Intel Xeon).", "r²SCAN+rVV10 single point, 3 runs (40 atoms): from 24 s (15 k-points, spin-polarised) to 31 s (45 k-points) on 16 vCPUs (AMD EPYC), summing to 86 s.", "r²SCAN+rVV10 single point (40 atoms, 9 k-points): 33 s on 4 vCPUs (AMD EPYC).", "r²SCAN+rVV10 relaxation, 2 runs (40 atoms, 7 steps): 32 s (9 k-points) and 44 s (15 k-points) on 16 vCPUs (AMD EPYC).", "r²SCAN+rVV10 single point with band energies, 3 runs (40 atoms, 15 k-points): from 16 s (bands at 7 k-points) to 40 s (bands at 36 k-points) on 16 vCPUs (AMD EPYC), summing to 77 s.", "r²SCAN+rVV10+SOC single point with band energies (40 atoms, 9 k-points, bands at 8 k-points): 53 s on 16 vCPUs (AMD EPYC).", "Together these used 81 vCPU-minutes."]}}